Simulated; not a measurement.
{"formula": "Sc9Sn3N2", "space_group": "P-3m1", "property": "plasma frequency and Fermi velocity", "method": {"name": "r²SCAN", "program": "The DFT code and BoltzTraP2 26.3.1", "known_error": "In our tests on 28 metals, its plasma frequencies missed the measured ones by 13% in the median and were mostly too high, most of all in the magnets Fe and FeSn, at 1.7 and 2.6 times the measured."}, "notes": ["BoltzTraP2 interpolated the bands from 101 irreducible k-points. The sums over the Fermi surface are at 300 K, without spin–orbit coupling. The plasma frequency is Drude's, unscreened. All electrons are taken to have one mean free path λ, which isn't calculated. Correlations that make electrons heavier are left out.", "These are the figures of the magnetic order that is given, and can change much with that order."], "caution": "The crystal's structure or ground state is in some doubt; see the notes after the results.", "structure": {"cell": {"a": 6.325, "c": 7.749}, "sites": [["Sc", "3e", 0.5, 0, 0], ["Sc", "6i", 0.1679, 0.8321, 0.3299], ["Sn", "1a", 0, 0, 0], ["Sn", "2d", "1/3", "2/3", 0.6636], ["N", "2d", "1/3", "2/3", 0.1621]], "relaxed_in": "r²SCAN", "starting_structure": "a calculated one from the Alexandria database"}, "values": {"plasma_frequency_eV": 2.27, "rms_fermi_velocity_1e5_m_per_s": 2.44, "resistivity_times_mean_free_path_1e-16_ohm_m2": 25.3, "lowest_plasma_frequency_eV": 2.12, "highest_plasma_frequency_eV": 2.35, "resistivity_times_mean_free_path_along_best_axis_1e-16_ohm_m2": 23.5, "resistivity_times_mean_free_path_along_worst_axis_1e-16_ohm_m2": 30.0, "spin_polarisation_of_current_percent": -13}, "ground_state": {"method": "r²SCAN", "program": "dft", "energy_above_hull_meV_per_atom": 17, "magnetic_order": "ferromagnetic", "kind_of_order_is_decided_in_this_method": false}, "notes_on_the_results": {"notes": ["The plasma frequency is 2.35 eV in the ab plane and 2.12 along c, with a root mean square of 2.27.", "The resistivity times λ is 23.5 × 10⁻¹⁶ Ω m² in the ab plane and 30.0 along c, with a harmonic mean of 25.3.", "The mean plasma frequency is 1.50 eV for the majority spin and 1.71 eV for the minority spin, which add in squares. In these sums the two spins have 0.30 and 0.34 states per eV and atom, with root-mean-square velocities of 2.35 and 2.50 × 10⁵ m/s. With one relaxation time, the current's spin polarisation is 13%, in favour of the minority spin.", "The remaining notes are on the crystal's structure and ground state.", "The magnetic order is undecided, since the lowest states are too close to rank with confidence. DFT often gives a metal weak moments that the real one lacks, so this one's may not be real."]}, "run_times": {"this_property": ["r²SCAN single point with band energies, 3 runs (14 atoms, 486 k-points, spin-polarised): from 36 s (bands at 38 k-points) to 57 s (bands at 320 k-points) on 16 vCPUs (AMD EPYC), summing to 2.3 min.", "BoltzTraP2, band interpolation and Boltzmann transport, 2 runs (14 atoms, 17 bands): 4 s (101 irreducible k-points) and 5 s (38 irreducible k-points) on 4 vCPUs (AMD EPYC).", "Together these used 37 vCPU-minutes."]}}